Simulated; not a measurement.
{"fragment": "AlH3Cl", "formula": "AlH3Cl", "face": "Cu(111)", "about": "Part of a network of reactions for the thermal atomic layer deposition of Cu on itself. The slab was cut from the crystal at rev-vdW-DF2's lattice (a = 3.608 Å), and is 6.2 Å thick, with its lowest 50% of atoms held. In rev-vdW-DF2's tests of this slab with Cl, CO and an adatom, a finer k-mesh than the energies' moved an energy of adsorption by up to 0.02 eV (1.4%), a wider cell (where the site was the same) by 0.03 eV (2.2%), and more held layers by 0.04 eV (3.0%), where the percentages are of those energies' mean size.", "method": "Plane-wave PAW DFT. rev-vdW-DF2 made the structures and vibrations, from starts that learned potentials proposed, and r²SCAN+rVV10, optB88-vdW and RPBE are single points on those structures. optB88-vdW is close kin to rev-vdW-DF2, so their agreement shows little, and RPBE has no dispersion, so it binds large fragments too weakly. A star marks what is adsorbed. Each fragment is alone in its cell on a clean face, where a film that grows is crowded and rough. Energies are electronic, with no zero-point energy unless they say so. The slab is Cu64, with its lowest 32 atoms held, in a cell of 0.90 nm² by 22.5 Å, with a dipole correction. Its k-mesh is 2×2 shifted for structures and 4×4 shifted for energies, which are extrapolated from a Gaussian smearing of 0.2 eV. Each energy had a search for lower electronic states. rev-vdW-DF2's also tested for a magnet, and the other methods have spin only where it found one. Free molecules and solids were relaxed in rev-vdW-DF2 too, in cells and meshes of their own, and each method has one cutoff for them and the slab. Atoms count as bonded within 1.22 times the sum of their covalent radii plus 0.1 Å, and hollows of different stacking aren't told apart. Wavenumbers are with the slab held still, so by the reduced mass the stretch of a bond to one of its atoms is too low, by up to about half where that atom is much the lighter.", "search": "The learned potential PET-MAD relaxed 40 starts, which were made by docking it at random sites. It then tried 16 changes to the lowest. Another learned potential relaxed 96 more starts. DFT relaxed 4 of the proposed structures.", "known_errors": ["Against 9 binding energies of H, O and small molecules on Ru, Rh and Ir, derived from measurements, the mean absolute error was 0.33 eV (29% of the mean size) in rev-vdW-DF2, 0.49 (43%) in r²SCAN+rVV10, 0.33 (29%) in optB88-vdW and 0.29 (25%) in RPBE. In rev-vdW-DF2, all of them were too strong. RPBE's error is mostly that of NH₃ and two alkanes, which it binds too weakly or not at all. In rev-vdW-DF2, 7 differences between them of over 0.2 eV (0.61 on average) were 25% off, and 100% had the right sign. So rev-vdW-DF2 missed our pass mark (0.2 eV and 25%, with differences under 50% off and 85% right in sign). Trends between faces are barely tested. No measured case had a halogen, a precursor or a large ligand, or was on Mo or a compound.", "In all 26 whole reactions that were checked against tabulated enthalpies (of metal halides, carbonyls and RuO₄), all four methods put the way from the gaseous precursor to the film too far uphill, by a mean 1.6 to 1.9 eV a molecule (47% to 57% of the mean size). Their spread doesn't show this error, and how it's shared among the steps is unknown.", "A random 75 early fragments were searched again, about three times as hard and from another seed. In rev-vdW-DF2 that found a state over 0.1 eV lower (3% of a mean formation energy) in 6 of them, by at most 0.8 eV. The larger ones among them had had about 50 to 65 starts on PET-MAD, where later ones have 112."], "first_starts_that_became_something_else_on_PET-MAD": {"AlH2Cl* + H*": 20, "AlCl* + 3 H*": 4, "AlHCl* + H2*": 1, "AlHCl* + 2 H*": 1}, "formation_energy_eV": {"reaction": "Al(solid) + HCl(g) + H2(g) → AlH3Cl*", "rev-vdW-DF2": -1.93, "r²SCAN+rVV10": -2.45, "optB88-vdW": -2.05, "RPBE": -1.22, "range": "1.23 eV, 64% of their mean size (0.52 eV without RPBE)", "signs": "agree"}, "in_rev-vdW-DF2": {"bonded": "Al to 3 Cu; H to 1 Cu (×3)", "bonds_to_the_slab_Å": {"Al1–Cu(s)": [2.55, 2.55, 2.55], "H3–Cu(s)": [1.62], "H4–Cu(s)": [1.62], "H5–Cu(s)": [1.62]}, "own_bonds_Å": {"Al1–Cl2": 2.11, "Al1–H3": 1.74, "Al1–H4": 1.75, "Al1–H5": 1.74}, "bader_charge_e": -0.18, "bader_charges_e": {"Al1": 2.24, "Cl2": -0.79, "H3": -0.54, "H4": -0.54, "H5": -0.55}, "work_function_eV": {"clean": 5.02, "with_it": 5.53}, "d_band_centre_of_the_bonded_atoms_when_clean_eV": -2.44, "largest_move_of_a_slab_atom_Å": 0.1, "wavenumbers_cm-1": "46 46 134 173 175 283 416 417 518 1166 1188 1190 1375 1378 1427", "poses_and_their_eV_above_it_on_the_structures_mesh": [["Al to 3 Cu; H to 1 Cu (×3)", 0.0], ["Al to 2 Cu; Cl to 1 Cu; H to 1 Cu (×2)", 0.22]], "structure_Å": "Al1 0.00 0.00 2.08; Cl2 0.02 0.00 4.20; H3 -0.01 1.69 1.66; H4 1.47 -0.85 1.66; H5 -1.47 -0.84 1.67; Cu(s) -1.34 -0.77 0.05; Cu(s) 1.33 -0.77 0.05; Cu(s) -0.01 1.55 0.05"}, "doubts": ["Some of these results are doubtful; see the notes after them."], "notes_on_the_results": {"doubts": ["In DFT 1 of its 4 starts didn't stay whole, and the lowest of those became AlH2Cl* + H*, so this minimum may be a high and short-lived one, whose energy is no guide to how strongly the face binds it."]}, "run_times": ["a search for a fragment's poses with the learned potential PET-MAD (69 atoms): 235 s on 16 vCPUs (Intel Xeon).", "relaxations with a learned potential, and not DFT (69 atoms): 14 s on one shared H100.", "rev-vdW-DF2 relaxation of a slab, 5 runs (64 to 69 atoms): 33 to 193 s each on 16 vCPUs (AMD EPYC, Intel Xeon).", "rev-vdW-DF2 single point on a slab, with a search for lower electronic states, 3 runs (64 to 69 atoms): 61 to 431 s each on 16 vCPUs (AMD EPYC, Intel Xeon).", "r²SCAN+rVV10 single point on a slab, with a search for lower electronic states, 2 runs (64 to 69 atoms): 156 to 162 s each on 16 vCPUs (AMD EPYC, Intel Xeon).", "optB88-vdW single point on a slab, with a search for lower electronic states, 2 runs (64 to 69 atoms): 51 to 62 s each on 16 vCPUs (AMD EPYC, Intel Xeon).", "RPBE single point on a slab, with a search for lower electronic states, 2 runs (64 to 69 atoms): 42 to 49 s each on 16 vCPUs (AMD EPYC).", "rev-vdW-DF2 force constants of an adsorbate by finite differences in the DFT code (69 atoms): 682 s on 16 vCPUs (Intel Xeon)."]}